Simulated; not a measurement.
{"fragment": "CH2OH", "formula": "CH3O", "covered_by": "PhEt*, 2 in the cell, or 1.3 a nm²", "abbreviations": {"PhEt": "ethylbenzene, C8H10"}, "face": "Ru(0001)", "about": "Part of a network of reactions for the thermal atomic layer deposition of Ru on itself. The slab was cut from the crystal at rev-vdW-DF2's lattice (a = 2.711, c = 4.276 Å), and is 6.4 Å thick, with its lowest 50% of atoms held. In rev-vdW-DF2's tests of this slab with Cl, CO and an adatom, a finer k-mesh than the energies' moved an energy of adsorption by up to 0.01 eV (0.5%), a wider cell (where the site was the same) by 0.01 eV (0.6%), and more held layers by 0.07 eV (3.3%), where the percentages are of those energies' mean size.", "method": "Plane-wave PAW DFT in our DFT code. rev-vdW-DF2 made the structures and vibrations, from starts that learned potentials proposed, and r²SCAN+rVV10, optB88-vdW and RPBE are single points on those structures. optB88-vdW is close kin to rev-vdW-DF2, so their agreement shows little. RPBE has no dispersion, so it binds large fragments too weakly, to the slab and to each other. A star marks what is adsorbed. Energies are electronic, with no zero-point energy unless they say so. PET-MAD ran with D3 dispersion. The slab is Ru100, with its lowest 50 atoms held, in a cell of 1.59 nm² by 25 Å, with a dipole correction. Its k-mesh is 2×2 shifted for structures and 3×3 shifted for energies, which are extrapolated from a Gaussian smearing of 0.2 eV. Each energy had a search for lower electronic states. rev-vdW-DF2's also tested for a magnet, and the other methods have spin only where it found one. In a bond or a structure the slab's atoms are marked (s) and the layer's (l), and z is from the slab's highest atom under the layer alone. Atoms count as bonded within 1.22 times the sum of their covalent radii plus 0.1 Å, and hollows of different stacking aren't told apart. Wavenumbers are with the slab held still, so by the reduced mass the stretch of a bond to one of its atoms is too low, by up to about half where that atom is much the lighter. The layer is held still too, so the stretch of a heavy atom's bond to one of its light atoms can be several times too low. The layer's copies are spectators, and whatever the equation names is added to them. Every structure has that same count, which stay whole on the slab but are arranged anew, and its energy is taken against the layer alone, as its own search arranged it, which needn't be the lowest way. What is added can squeeze the spectators into the rest of a small cell, which can cost more than on a wide face at this coverage. Only a metal atom that is added, bare or in a complex, may bond to spectators, and not if one of its ligands is their like. Any other bond to one counts as another species, and so as another step. Whether such a layer would form, or last at a process's temperature, isn't tested here.", "the_layer_alone_in_rev-vdW-DF2": {"copies_by_their_bonds": {"C to 1 Ru (×5)": 2}}, "known_errors": ["Against 9 binding energies of H, O and small molecules on Ru, Rh and Ir, derived from measurements, the mean absolute error was 0.33 eV (29% of the mean size) in rev-vdW-DF2, 0.49 (43%) in r²SCAN+rVV10, 0.33 (29%) in optB88-vdW and 0.29 (25%) in RPBE. In rev-vdW-DF2, all of them were too strong. RPBE's error is mostly that of NH₃ and two alkanes, which it binds too weakly or not at all. In rev-vdW-DF2, 7 differences between them of over 0.2 eV (0.61 on average) were 25% off, and 100% had the right sign. So rev-vdW-DF2 missed our pass mark (0.2 eV and 25%, with differences under 50% off and 85% right in sign). Trends between faces are barely tested. No measured case had a halogen, a precursor or a large ligand, or was on Mo or a compound.", "That check is of clean faces. Among spectators only two values were checked, water's binding among O on Ru and CO's barrier to burning among O on Rh (with 0.44 of a layer, against the measured 0.5), and the mean absolute error was 0.18 eV (20% of the mean size) in rev-vdW-DF2, 0.33 (37%) in r²SCAN+rVV10, 0.18 (21%) in optB88-vdW and 0.27 (30%) in RPBE. These are too few for a pass.", "A lower arrangement may exist. A fragment that is no step's reactant has seldom had such a start.", "Of 161 random states and tops on covered faces, a search twice as long from another seed found one lower by over 0.1 eV for 29 (18%), by 1.12 eV at most, and only a higher one for 25. It found one for 1 of the 2 that had none.", "In 14 random cases with no spin in the narrower cells, VASP's r²SCAN+rVV10 gave the saddles' heights over their two ends within 0.008 eV of this program's on average (1.0% of their mean size), and 0.04 eV at worst."], "search": "The learned potential PET-MAD relaxed 73 starts, and then 32 changes to the lowest. Some were set aside, as it bonded to a spectator (5 starts); a spectator broke up (2 starts). Another learned potential relaxed the lowest again. DFT relaxed 4 of the proposed structures.", "reaction": "CH4(g) + H2O(g) → CH2OH* + 1.5 H2(g)", "its_energy_eV": {"covered": {"rev-vdW-DF2": 0.85, "r²SCAN+rVV10": 0.81, "optB88-vdW": 0.88, "RPBE": 1.89, "range": "1.08 eV, 98% of their mean size (0.07 eV without RPBE)", "signs": "agree"}, "clean": {"rev-vdW-DF2": 0.78, "r²SCAN+rVV10": 0.74, "optB88-vdW": 0.83, "RPBE": 1.71}}, "rise_from_the_clean_face_eV": {"rev-vdW-DF2": 0.07, "r²SCAN+rVV10": 0.07, "optB88-vdW": 0.06, "RPBE": 0.18, "range": "0.12 eV, of values near zero (0.01 eV without RPBE)", "signs": "agree"}, "in_rev-vdW-DF2": {"bonded": "C to 2 Ru; H to 1 Ru; O to 1 Ru", "bonded_on_the_clean_face": "C to 2 Ru; H to 1 Ru; O to 1 Ru", "bonds_to_the_slab_Å": {"C1–Ru(s)": [2.13, 2.41], "H2–Ru(s)": [1.99], "O4–Ru(s)": [2.29]}, "own_bonds_Å": {"C1–H2": 1.15, "C1–H3": 1.1, "C1–O4": 1.48, "O4–H5": 0.98}, "bader_charge_e": -0.33, "bader_charges_e": {"C1": 0.13, "H2": -0.03, "H3": 0.04, "O4": -1.02, "H5": 0.55}, "work_function_eV": {"the_layer_alone": 3.92, "with_it": 3.79}, "wavenumbers_cm-1": "155 176 253 284 449 539 581 794 1022 1177 1219 1393 2408 2925 3444", "to_the_nearest_spectators_Å": ["O4–H(l) 2.29", "H2–H(l) 2.54"], "structure_Å": "C1 0.00 0.00 1.77; H2 -0.30 1.11 1.88; H3 0.74 -0.12 2.59; O4 -1.26 -0.70 2.13; H5 -1.02 -1.65 2.24; Ru(s) 0.83 -0.82 -0.01; Ru(s) -0.51 1.47 -0.07; Ru(s) -1.88 -0.87 -0.06; H(l) -2.57 1.14 2.54; H(l) 0.04 3.54 2.53"}, "notes": ["Some of the clean face's values are from a cell of another width."], "run_times": ["a search for a fragment's layers with the learned potential PET-MAD (208 atoms): 3,954 s on 16 vCPUs (AMD EPYC).", "anneals by molecular dynamics, and relaxations with a learned potential, and not DFT (136 atoms): 114 s on one shared H100.", "relaxations with a learned potential, and not DFT, 2 runs (136 to 141 atoms): 2 s each on one shared H100.", "rev-vdW-DF2 relaxation of a slab in our DFT code, 8 runs (136 to 141 atoms): 252 to 651 s each on 16 vCPUs (AMD EPYC).", "rev-vdW-DF2 single point on a slab in our DFT code, with a search for lower electronic states, 4 runs (136 to 141 atoms): 80 to 3,100 s each on 16 vCPUs (AMD EPYC, Intel Xeon).", "a search for a fragment's poses with the learned potential PET-MAD (105 atoms): 283 s on 16 vCPUs (Intel Xeon).", "a search for a fragment's poses among spectators with the learned potential PET-MAD (141 atoms): 671 s on 16 vCPUs (AMD EPYC).", "r²SCAN+rVV10 single point on a slab in our DFT code, with a search for lower electronic states, 2 runs (136 to 141 atoms): 437 to 1,660 s each on 16 vCPUs (AMD EPYC, Intel Xeon).", "optB88-vdW single point on a slab in our DFT code, with a search for lower electronic states, 2 runs (136 to 141 atoms): 120 to 160 s each on 16 vCPUs (AMD EPYC).", "RPBE single point on a slab in our DFT code, with a search for lower electronic states, 2 runs (136 to 141 atoms): 109 to 228 s each on 16 vCPUs (AMD EPYC).", "rev-vdW-DF2 force constants of an adsorbate by finite differences in our DFT code (141 atoms): 1,418 s on 16 vCPUs (AMD EPYC)."]}